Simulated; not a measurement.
{"property": "how strain changes a hop's barrier", "host": "hcp Ti", "formula": "Ti", "defect": "Mo on a site of Ti paired with a vacancy of Ti", "symbol": "Mo_Ti–v_Ti", "method": "Plane-wave PAW DFT, in a supercell of 96 sites with 4×4×3 k-points, Methfessel–Paxton smearing of 0.2 eV and the defect's own symmetry, at 0 K and without vibrations, dispersion or spin–orbit coupling. The starts are the lowest form and the highest saddle of the lowest path for long-range travel that a search with elastic bands had found in r²SCAN, without strain and with an older build. That path keeps the vacancy within 4.2 Å of the guest. PBEsol relaxed the atoms to 0.005 eV/Å without strain, and to 0.01 at each strain of the series. The saddle, to twice those forces, came from a minimum-mode search on 2×2×2 k-points that tested its curvature and order once but not its ends, and was mostly followed by relaxations across that mode and our own Newton steps along it. r²SCAN and RPBE each moved the atoms again, without strain. Each method has its own lattice and elastic constants, and its cutoff's middle is 390 eV in PBEsol, 450 eV in r²SCAN and 390 eV in RPBE. Each relaxed cell was searched for lower electronic states of that symmetry. A strained one starts from the unstrained structure and magnetic order, so another form may come lower under strain. Dipoles come from the stress less the perfect supercell's, averaged over the defect's own symmetry.", "known_error": "This kind missed its check against measurements. The main methods missed five measured migration volumes, all small and four of them in metals, by 93% of their mean size on average, and one in its sign. PBEsol came within 15% on average of ten activation volumes of diffusion in Cu, Ag, Au and Al, but those are mostly the vacancy's formation. Five interstitials' anisotropies at rest in bcc metals came within 4% on average, though four were measured only as one range. No compound or saddle's anisotropy was checked. The k-mesh suits the barrier and the migration volume, in which its error mostly cancels, but is coarse for each state's own relaxation volume and dipole. ", "definitions": "Strain and stress are positive in tension. The conventional cell's a lies along x and its b in the plane of x and y, and tensors are listed as xx, yy, zz, yz, xz and xy. The elastic dipole is minus the formation energy's slope in the strain, with the atoms' chemical potentials fixed. The relaxation volume is that energy's slope in the pressure, where 1 Å³ is 6.24 meV/GPa. It's the crystal's change of volume at a fixed number of sites. An atom's listed neighbours are only its nearest, and may leave out bonds that are over about a tenth longer. So these volumes and the series leave out the new site that a vacancy's atom may take elsewhere, which its formation volume and enthalpy would include. The barrier is the saddle's energy over the lowest form's, which needn't lie beside it, and leaves out the defect's formation. The migration dipole is the saddle's less the mean over the lowest form's orientations, and a positive migration volume means that pressure raises the barrier. Under biaxial strain the crystal is a film on the named plane with a free face, and under uniaxial stress a bar along the named direction with free sides, both by linear elasticity. Slopes are for the printed orientation under each equivalent plane or direction. The series takes at each sign the one that lowers the energy most, as if the defect could turn, and does so for the form and the saddle separately, so it gives the easiest copy of this hop, which needn't be enough for long-range travel. The barrier's slopes hold only while a strain splits the lowest form's orientations by less than kT.", "notes": ["In this host the slopes under biaxial strain or uniaxial stress may depend on the k-mesh. In three of eight repeats on a finer k-mesh in non-cubic metals, a single defect's slope under biaxial strain or uniaxial stress moved by 12 to 17%, while its volume held.", "Another saddle on the path lay within 0.15 eV of this one, and could become the highest under strain.", "Another form lay within 0.15 eV of the lowest, and could fall below it under strain.", "Another path's top lay within 0.15 eV of this saddle, and could come lower under strain."], "host_crystal": {"space_group": "P6_3/mmc", "a_b_c_Å": {"PBEsol": [2.901, 2.901, 4.589], "r²SCAN": [2.935, 2.935, 4.637], "RPBE": [2.967, 2.967, 4.695]}, "volume_per_atom_Å3": {"PBEsol": 16.72, "r²SCAN": 17.3, "RPBE": 17.89}, "bulk_modulus_GPa": {"PBEsol": 120, "r²SCAN": 118, "RPBE": 106}, "elastic_constants_in_PBEsol_GPa": {"C11": 178, "C12": 95, "C13": 82, "C33": 201, "C44": 41, "C66": 41}}, "lowest_form": {"structure_in_PBEsol": {"point_group_within_0.04_Å": "m", "in_words": "One Mo has 6 Ti at 2.64 to 2.74 Å, and lies 0.39 Å from a site of Ti, which in the perfect crystal has 12 neighbours at a mean 2.87 Å. A site of Ti, which in the perfect crystal has 12 neighbours at a mean 2.87 Å, is empty, with 11 Ti at 2.67 to 2.98 Å and 1 Mo at 3.07 Å from its middle.", "nearest_atoms_Å": ["Mo -0.89 0.52 -1.14", "Ti -2.00 2.91 -1.14", "Ti -3.52 0.28 -1.14", "Ti 0.72 -2.04 -1.04", "Ti 2.13 0.40 -1.04", "Ti -0.41 1.97 1.07", "Ti -1.91 -0.63 1.07", "Ti -0.53 1.98 -3.43", "Ti -1.98 -0.54 -3.43", "Ti 0.88 -2.17 3.37", "Ti 2.32 0.33 3.37", "Ti -0.58 0.33 3.44", "Ti 2.35 -2.98 1.13", "Ti 3.76 -0.55 1.13", "Ti -0.61 -3.09 1.16", "Ti 2.38 2.07 1.16"]}, "elastic_dipole_eV": {"PBEsol": [-8.8, -2.5, -9.2, -0.3, 0.5, 5.4], "r²SCAN": [-8.0, -2.3, -9.6, -0.4, 0.7, 5.0], "RPBE": [-7.5, -2.5, -8.1, -0.4, 0.7, 4.4]}, "relaxation_volume_Å3": {"PBEsol": -9.1, "r²SCAN": -9.0, "RPBE": -9.1}}, "saddle": {"structure_in_PBEsol": {"point_group_within_0.04_Å": "m", "in_words": "One Mo has 4 Ti at 2.55 to 2.65 Å, and lies 0.83 Å from a site of Ti, which in the perfect crystal has 12 neighbours at a mean 2.87 Å. A site of Ti, which in the perfect crystal has 12 neighbours at a mean 2.87 Å, is empty, with 1 Mo at 2.03 Å and 11 Ti at 2.77 to 2.97 Å from its middle.", "nearest_atoms_Å": ["Mo -0.56 0.32 -0.79", "Ti -0.90 2.27 0.82", "Ti -2.41 -0.35 0.82", "Ti 0.52 -1.98 -1.53", "Ti 1.98 0.55 -1.53", "Ti -0.88 0.51 3.00", "Ti 0.54 -1.99 3.05", "Ti 1.99 0.52 3.05", "Ti 2.00 -2.77 0.76", "Ti 3.40 -0.34 0.76", "Ti -0.96 -2.76 0.77", "Ti 1.91 2.21 0.77"]}, "elastic_dipole_eV": {"PBEsol": [-7.5, -8.3, -8.0, 1.0, -1.7, -0.7], "r²SCAN": [-7.1, -7.8, -8.8, 1.1, -1.9, -0.6], "RPBE": [-6.5, -7.4, -7.2, 1.0, -1.7, -0.8]}, "relaxation_volume_Å3": {"PBEsol": -10.6, "r²SCAN": -10.8, "RPBE": -10.7}}, "hop": {"largest_moves_between_its_ends": "Mo by (1.0, -0.6, 1.1) Å", "barrier_eV": {"PBEsol": 0.38, "r²SCAN": 0.4, "RPBE": 0.39}, "migration_dipole_eV": {"PBEsol": [-1.8, -2.6, 1.3, 1.0, -1.7, -0.7], "r²SCAN": [-1.9, -2.7, 0.8, 1.1, -1.9, -0.6], "RPBE": [-1.5, -2.4, 0.9, 1.0, -1.7, -0.8]}, "migration_volume_Å3": {"PBEsol": -1.5, "r²SCAN": -1.7, "RPBE": -1.6}, "slopes_of_the_barrier": {"meV_per_%_of_biaxial_strain": {"(0 0 1)": {"PBEsol": 55, "r²SCAN": 52, "RPBE": 46}}, "meV_per_%_of_strain_under_uniaxial_stress": {"[1 0 0], [0 1 0]": {"PBEsol": 10, "r²SCAN": 11, "RPBE": 7}, "[1 1 0]": {"PBEsol": 28, "r²SCAN": 27, "RPBE": 27}}}, "classical_rates_with_an_assumed_prefactor_of_1e13_per_s": {"at_400_°C": {"log10_of_hops_per_s": {"PBEsol": 10.1, "r²SCAN": 10.0, "RPBE": 10.1}, "factor_at_1_GPa_of_pressure": {"PBEsol": 1.2, "r²SCAN": 1.2, "RPBE": 1.2}, "range_of_the_methods_in_decades": 0.1}}}, "agreement_of_the_methods": "Each of the defect's volumes and slopes has 3 methods. Of the 6 that aren't close to zero, they agree on every sign, and their range is a median 7% of the largest size.", "series_in_PBEsol": {"hydrostatic_pressure": {"volume_change_%": [-1.5, 0.0, 1.5], "pressure_GPa": [1.85, 0.0, -1.74], "lowest_form": {"mean_distance_from_Mo_to_its_6_nearest_Ti_Å": [2.681, 2.69, 2.7], "mean_distance_from_an_empty_site_of_Ti_to_its_neighbours_Å": [2.826, 2.846, 2.867]}, "saddle": {"mean_distance_from_Mo_to_its_4_nearest_Ti_Å": [2.588, 2.597, 2.606], "mean_distance_from_an_empty_site_of_Ti_to_its_neighbours_Å": [2.772, 2.789, 2.806]}, "barrier_eV": [0.367, 0.384, 0.401]}, "biaxial_strain_on_(0 0 1)": {"strain_%": [-2.0, -1.0, 0.0, 1.0, 2.0], "stress_GPa": [-4.26, -2.1, 0.0, 2.02, 3.93], "volume_change_per_unit_strain": 1.18, "lowest_form": {"mean_distance_from_Mo_to_its_6_nearest_Ti_Å": [2.719, 2.701, 2.69, 2.685, 2.682], "mean_distance_from_an_empty_site_of_Ti_to_its_neighbours_Å": [2.82, 2.834, 2.846, 2.858, 2.868]}, "saddle": {"mean_distance_from_Mo_to_its_4_nearest_Ti_Å": [2.59, 2.595, 2.597, 2.599, 2.601], "mean_distance_from_an_empty_site_of_Ti_to_its_neighbours_Å": [2.769, 2.78, 2.789, 2.797, 2.803]}, "barrier_eV": [0.294, 0.333, 0.384, 0.442, 0.504]}, "uniaxial_stress_along_[1 0 0]_unless_another_is_named": {"strain_%": [-1.0, 0.0, 1.0], "stress_GPa": [-1.24, 0.0, 1.11], "volume_change_per_unit_strain": 0.34, "lowest_form": {"direction": ["[1 0 0]", null, "[1 1 0]"], "mean_distance_from_Mo_to_its_6_nearest_Ti_Å": [2.691, 2.69, 2.681], "mean_distance_from_an_empty_site_of_Ti_to_its_neighbours_Å": [2.841, 2.846, 2.847]}, "saddle": {"direction": ["[1 1 0]", null, "[1 0 0]"], "mean_distance_from_Mo_to_its_4_nearest_Ti_Å": [2.607, 2.597, 2.602], "mean_distance_from_an_empty_site_of_Ti_to_its_neighbours_Å": [2.786, 2.789, 2.791]}, "barrier_eV": [0.403, 0.384, 0.484]}}, "run_times": ["PBEsol relaxation and search for lower states of the perfect supercell, in the DFT code (96 atoms): 50 s on 32 vCPUs (AMD EPYC).", "PBEsol relaxation and search for lower states, in the DFT code (95 atoms): 916 s on 32 vCPUs (Intel Xeon).", "PBEsol relaxations and searches for lower states under strain of the perfect supercell, in the DFT code, 4 runs (96 atoms): 106 to 193 s each on 32 vCPUs (AMD EPYC).", "PBEsol relaxations and searches for lower states under strain, in the DFT code, 3 runs (95 atoms): 792 to 3,103 s each on 32 vCPUs (AMD EPYC).", "PBEsol saddle search, in the DFT code (95 atoms): 1,139 s on 32 vCPUs (Intel Xeon).", "PBEsol saddle search and search for lower states, in the DFT code (95 atoms): 584 s on 32 vCPUs (AMD EPYC).", "PBEsol saddle searches and searches for lower states under strain, in the DFT code, 3 runs (95 atoms): 839 to 2,181 s each on 32 vCPUs (AMD EPYC, Intel Xeon).", "r²SCAN relaxation and search for lower states of the perfect supercell, in the DFT code (96 atoms): 77 s on 32 vCPUs (AMD EPYC).", "r²SCAN relaxation and search for lower states, in the DFT code (95 atoms): 4,578 s on 32 vCPUs (Intel Xeon).", "r²SCAN saddle search and search for lower states, in the DFT code (95 atoms): 3,255 s on 32 vCPUs (Intel Xeon).", "RPBE relaxation and search for lower states of the perfect supercell, in the DFT code (96 atoms): 51 s on 32 vCPUs (AMD EPYC).", "RPBE relaxation and search for lower states, in the DFT code (95 atoms): 468 s on 32 vCPUs (AMD EPYC).", "RPBE saddle search and search for lower states, in the DFT code (95 atoms): 1,719 s on 32 vCPUs (Intel Xeon)."]}